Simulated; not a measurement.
{"formula": "MoAs2", "space_group": "C2/m", "property": "phonon-limited electrical resistivity", "method": {"name": "Harmonic phonons and their coupling to the electrons by linear response in r²SCAN, without spin–orbit coupling, and then the Boltzmann equation, whose result our own script scales to the converged plasma energy", "program": "dft", "known_error": "In our tests it gave 0.35 to 1.6 times the measured resistivities of 37 compounds, and typically 0.85 times."}, "notes": ["The mesh of phonons stands for a supercell 13 Å wide. The electrons' smearing of 0.4 eV, with which the phonons were calculated, can hide a weak charge-density wave. For the sums over the Fermi surface, the phonons and their coupling were interpolated onto a much denser mesh.", "The resistivity that is given without an axis is the inverse of the conductivity's mean over directions, the mean free path is a mean too, and the plasma energy a root mean square.", "The wire is a square one along the best of three directions at right angles, whose walls scatter every electron diffusely. Wires in other directions may differ: in our two tests on cubic metals, they gave up to 7% more in NiAl, and about twice as much in ReO₃.", "In our tests on 20 superconductors, λ in r²SCAN was typically 1.5 times the value inferred from experiment."], "caution": "Some of these results are doubtful; see the notes after them.", "structure": {"cell": {"a": 9.066, "b": 3.328, "c": 7.74, "beta": 119.33}, "sites": [["Mo", "4i", 0.1543, 0, 0.2022], ["As", "4i", 0.1457, 0, 0.5316], ["As", "4i", 0.4031, 0, 0.1049]], "relaxed_in": "r²SCAN", "starting_structure": "a measured one from the Crystallography Open Database"}, "values": {"resistivity_300K_microohm_cm": 61, "principal_resistivity_300K_microohm_cm": [33, 85, 140], "directions_of_principal_resistivity": ["at 20° to c", "at 9° to a", "along b"], "resistivity_rise_300K_percent_per_K": 0.37, "resistivity_77K_microohm_cm": 8.2, "resistivity_of_8nm_wire_along_best_of_three_axes_300K_microohm_cm": 46, "current_weighted_mean_free_path_300K_nm": 4.7, "drude_lifetime_300K_fs": 10, "electronic_thermal_conductivity_by_wiedemann_franz_300K_W_per_m_K": 12, "plasma_energy_eV": 2.8, "principal_plasma_energy_eV": [1.9, 2.3, 3.8], "directions_of_principal_plasma_energy": ["along b", "at 7° to a", "at 22° to c"], "root_mean_square_fermi_speed_1e6_m_per_s": 0.4, "states_of_both_spins_at_fermi_level_per_eV_per_atom": 0.31, "electron_phonon_coupling_lambda": 0.44, "transport_electron_phonon_coupling": 0.43, "phonon_energy_below_which_half_of_the_transport_coupling_lies_meV": 19, "phonon_energy_below_which_half_of_the_resistivity_at_77K_lies_meV": 17}, "measured": ["Measured: resistivity 190 μΩ cm (monoclinic, single crystal, 300 K, four-point ac resistivity)."], "ground_state": {"method": "r²SCAN", "program": "dft", "energy_above_hull_meV_per_atom": 0, "magnetic_order": "none"}, "notes_on_the_results": {"notes": ["In μΩ cm, the resistivity is 1207 times the transport coupling, λ_tr, over the square of the plasma energy in eV, times 0.94 for how fully 300 K excites the phonons, and times 0.96 for the rest: the current favours the states that scatter least, and the bands change within kT of the Fermi level. The rise with temperature and the value at 77 K are by Ziman's formula, which at 77 K lay 10 to 80% above the full Boltzmann equation in our tests.", "The mean free path isn't scaled to the converged plasma energy, and its convergence with the mesh for the Fermi surface wasn't checked. With an eighth of the points on the mesh for the Fermi surface, the resistivity comes out within 1%, and the wire's differs by under 1%. The full mesh's density of states is within 3% of the converged one. The phonons' own mesh wasn't refined. At q = (0, 0, 0.5), q = (0.5, 0.5, 0) and q = (1, 0, −0.5) in the reciprocal axes of the cell that is given, where a distortion would double the primitive cell, the phonons are merely interpolated, so an instability there could be missed.", "The remaining notes are on the crystal's structure and ground state.", "The crystal's relaxation began in space group C2 with 6 atoms in the primitive cell, and ended within 0.03 Å of the higher symmetry of space group C2/m.", "Learned potentials relaxed some other structures of this formula and put them higher, and DFT didn't calculate them, so one may still be lower."]}, "run_times": {"this_property": ["r²SCAN single point, 2 runs (6 atoms): 11 s (108 k-points) and 18 s (900 k-points) on 4 vCPUs (AMD EPYC).", "r²SCAN relaxation (6 atoms, 400 k-points, 3 steps): 4 s on 16 vCPUs (AMD EPYC).", "r²SCAN DFPT electron–phonon coupling with its ground state, Boltzmann resistivity and Eliashberg equations (6 atoms, 648 k-points, 24-point q-mesh, 12,288-point fine k- and q-mesh): 49 min on 60 vCPUs (AMD EPYC).", "Together these used 49 vCPU-hours."]}}